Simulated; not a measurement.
{"series": "Capture at the levels of Ti_i in wurtzite GaN", "what_changes": "the charge", "about": "These values are gathered from the members' own records, and the series may have further members that aren't given here. A pair of members is compared in the methods that have both. The methods disagree on it if two put it in opposite orders, each by more than any stated margin, and it's otherwise too close to tell if one is within that margin. Signs are counted likewise. A percentage is null where the mean size is within the margin. Agreement between methods doesn't show that they're right.", "quantities": [{"quantity": "the level above the valence band, in eV", "methods_and_checks": ["DFT, in supercells of 120 to 224 sites, with the screened hybrid HSE06, r²SCAN with 1/ε∞ of exact exchange (DD-r²SCAN), the middle-range hybrid HISS and plain r²SCAN. Each has its own band edges and its own curves, along the line between the two charges' minima. A small v is a vacancy. HSE06's levels passed their lab check, missing 55 measured ones, mostly in Si, Ge and GaN, by 0.13 eV on average (10% of the gap), while HISS's and r²SCAN's failed it. HSE06's differences within a host missed by 0.14 eV, nearly their own mean size, its only three in oxides were about 0.4 eV too shallow, and no gate oxide or silicon nitride was checked."], "members": [{"member": "(+4/+3)", "note": "Its own record has further notes.", "HSE06": 0.7, "DD-r²SCAN": 0.85, "HISS": 0.74, "r²SCAN": 0.37}, {"member": "(+3/+2)", "note": "Its own record has further notes.", "HSE06": 1.88, "DD-r²SCAN": 2.04, "HISS": 2.13, "r²SCAN": 1.38}], "agreement": {"margin": 0.03, "all methods": {"on_each_member's_sign": {"disagree": 0}, "on_each_pair's_order": {"agree": 1, "disagree": 0}}, "DD-r²SCAN against HSE06": {"on_each_member's_sign": {"disagree": 0}, "on_each_pair's_order": {"agree": 1, "disagree": 0}, "mean_difference": 0.155, "mean_absolute_difference_as_percent_of_the_mean_size": 12.0, "mean_absolute_difference_in_changes_between_members_as_percent_of_their_mean_size": 0.8}, "HISS against HSE06": {"on_each_member's_sign": {"disagree": 0}, "on_each_pair's_order": {"agree": 1, "disagree": 0}, "mean_difference": 0.145, "mean_absolute_difference_as_percent_of_the_mean_size": 11.2, "mean_absolute_difference_in_changes_between_members_as_percent_of_their_mean_size": 17.8}, "r²SCAN against HSE06": {"on_each_member's_sign": {"disagree": 0}, "on_each_pair's_order": {"agree": 1, "disagree": 0}, "mean_difference": -0.415, "mean_absolute_difference_as_percent_of_the_mean_size": 32.2, "mean_absolute_difference_in_changes_between_members_as_percent_of_their_mean_size": 14.4}}}, {"quantity": "the mean of the two charges' relaxation energies, in eV", "methods_and_checks": ["DFT, in supercells of 120 to 224 sites, with the screened hybrid HSE06, r²SCAN with 1/ε∞ of exact exchange (DD-r²SCAN), the middle-range hybrid HISS and plain r²SCAN. Each has its own band edges and its own curves, along the line between the two charges' minima. A small v is a vacancy. These missed their lab check: 20 in HSE06, mostly in GaN, were too large by 0.17 eV on average (53% of their mean), as an offset and not a factor, though changes within a host were good to 28%."], "members": [{"member": "(+4/+3)", "note": "Its own record has further notes.", "HSE06": 0.71, "HISS": 0.79, "r²SCAN": 0.66}, {"member": "(+3/+2)", "note": "Its own record has further notes. r²SCAN's rests on an extended curve.", "HSE06": 0.92, "DD-r²SCAN": 0.96, "HISS": 1.02, "r²SCAN": 0.81}]}, {"quantity": "the classical barrier to capturing an electron, in eV, where the level is in the gap and the curves give one under 2.5", "methods_and_checks": ["DFT, in supercells of 120 to 224 sites, with the screened hybrid HSE06, r²SCAN with 1/ε∞ of exact exchange (DD-r²SCAN), the middle-range hybrid HISS and plain r²SCAN. Each has its own band edges and its own curves, along the line between the two charges' minima. A small v is a vacancy. These missed their lab check: half of 16 in HSE06 were 0.12 to 2.3 eV where the measured activation energy is under 0.09, so a high one doesn't show that the real capture is slow."], "members": [{"member": "(+4/+3)", "note": "Its own record has further notes. HSE06's, DD-r²SCAN's, HISS's and r²SCAN's rest on an extended curve."}, {"member": "(+3/+2)", "note": "Its own record has further notes. HSE06's, DD-r²SCAN's and r²SCAN's rest on an extended curve.", "HSE06": 0.04, "r²SCAN": 0.0}]}, {"quantity": "the classical barrier to capturing a hole, in eV, where the level is in the gap and the curves give one under 2.5", "methods_and_checks": ["DFT, in supercells of 120 to 224 sites, with the screened hybrid HSE06, r²SCAN with 1/ε∞ of exact exchange (DD-r²SCAN), the middle-range hybrid HISS and plain r²SCAN. Each has its own band edges and its own curves, along the line between the two charges' minima. A small v is a vacancy. These missed their lab check: half of 16 in HSE06 were 0.12 to 2.3 eV where the measured activation energy is under 0.09, so a high one doesn't show that the real capture is slow."], "members": [{"member": "(+4/+3)", "note": "Its own record has further notes.", "HSE06": 0.0, "DD-r²SCAN": 0.01, "HISS": 0.0, "r²SCAN": 0.03}, {"member": "(+3/+2)", "note": "Its own record has further notes. HSE06's, DD-r²SCAN's, HISS's and r²SCAN's rest on an extended curve."}]}]}